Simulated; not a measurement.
{"formula": "LaY2Sb", "space_group": "Cmcm", "property": "a calculation that gave no result", "of": {"calculation": "magnetocrystalline anisotropy", "settings": {"functional": "r2SCAN", "self-consistent": false}}, "method": {"name": "magnetocrystalline anisotropy, for the crystal as relaxed in r²SCAN+rVV10", "program": "dft"}, "notes": ["The remaining notes are on the crystal's structure and ground state.", "r²SCAN+rVV10 can give a metal moments that are too large, or that the real one lacks, and can choose the wrong order."], "caution": "The crystal's structure or ground state is in some doubt; see the notes after the results.", "structure": {"cell": {"a": 4.213, "b": 12.456, "c": 9.647}, "sites": [["La", "4c", 0, 0.0552, 0.25], ["Y", "8f", 0, 0.3611, 0.0438], ["Sb", "4c", 0, 0.7634, 0.25]], "relaxed_in": "r²SCAN+rVV10", "starting_structure": "a calculated one from the Alexandria database"}, "ground_state": {"method": "r²SCAN+rVV10", "program": "dft", "energy_above_hull_meV_per_atom": 42, "magnetic_order": "ferromagnetic", "kind_of_order_is_decided_in_this_method": false}, "notes_on_the_results": {"notes": ["The anisotropy is not settled, since the spins' response to spin–orbit coupling could not be solved.", "The remaining notes are on the crystal's structure and ground state.", "The magnetic order is undecided, since the lowest states are too close to rank with confidence.", "In its magnetic order, a distortion shifts atoms by up to 0.01 Å, which is averaged out in the structure that is given."]}, "run_times": {"this_calculation": ["r²SCAN single point with force-theorem magnetic anisotropy, stopped by an error (8 atoms, 162 k-points, spin-polarised): 59 s on 16 vCPUs (AMD EPYC)."]}}